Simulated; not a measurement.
{"formula": "Y2RhIr3P4", "space_group": "P-4m2", "property": "orbital make-up of the electronic states", "method": {"name": "r²SCAN, with Löwdin's projections of the states", "program": "our DFT code", "known_error": "In our tests on 61 crystals, our DFT code and VASP agreed within 0.05 eV on a centre and 1 point on a share nine times in ten, but another choice of orbitals often changes a share by 10 to 60% of itself, and typically moves a centre by 0.1 eV, or by 0.3 for an early metal's d and 0.7 for a metal's p."}, "notes": ["Our DFT code projects the states on free atoms' orbitals, made orthogonal by Löwdin's method, and our own script averages over energy, so counts and shares are approximate.", "A shell's centre is the mean energy of the middle 80% of its filled states, over all its element's atoms, and its marks are the means around their 10% and 90% points. Its count includes its share of the bonds, so a formally empty shell has one too.", "Energies are from the Fermi level, and states are counted down to −12 eV, or −17 for Y 4d and P 3p. A shell may have gaps between its marks, so its centre is a mean and needn't be a level. Weight in a distant band can pull a mark far out, and the centre too.", "Densities of states are of both spins, and are converged to about 5%, except beside narrow peaks and in dips. Those at the Fermi level are averaged over about 0.1 eV, so beside a steep edge they take in its tail.", "The rest of the states lies in shells that aren't named, such as most elements' outer s, or in no orbital, as between the atoms. Most metals' empty p shells aren't projected on, so their neighbours' counts and shares take in part of that weight.", "The d shell of Y is wide enough to take in part of the neighbours' states, so its weight in the filled states and at the Fermi level can be too high.", "These states are calculated without spin–orbit coupling, which would split Ir 5d."], "structure": {"cell": {"a": 4.119, "c": 9.465}, "sites": [["Y", "2g", 0, 0.5, 0.2579], ["Rh", "1a", 0, 0, 0], ["Ir", "1b", 0.5, 0.5, 0], ["Ir", "2g", 0, 0.5, 0.614], ["P", "1c", 0.5, 0.5, 0.5], ["P", "1d", 0, 0, 0.5], ["P", "2g", 0, 0.5, 0.8602]], "relaxed_in": "r²SCAN", "starting_structure": "a calculated one from the Alexandria database"}, "values": {"filled_shells": {"Y 4d": {"electrons_per_atom": 2.2, "centre_eV": -3.21, "lower_mark_eV": null, "upper_mark_eV": -0.5}, "Rh 4d": {"electrons_per_atom": 8.2, "centre_eV": -3.37, "lower_mark_eV": -5.9, "upper_mark_eV": -1.5}, "Ir 5d": {"electrons_per_atom": 7.8, "centre_eV": -4.0, "lower_mark_eV": -6.8, "upper_mark_eV": -1.6}, "P 3p": {"electrons_per_atom": 3.5, "centre_eV": -5.39, "lower_mark_eV": -7.8, "upper_mark_eV": -1.4}}, "states_at_the_fermi_level_per_eV_per_atom": 0.42, "mean_states_per_eV_per_atom_in_ranges_from_the_fermi_level": {"−1.5 to 0 eV": 0.42, "−0.3 to 0 eV": 0.42, "0 to 0.3 eV": 0.39, "0 to 1.5 eV": 0.35}, "shares_at_the_fermi_level_percent": {"Ir 5d": 28, "Y 4d": 22, "P 3p": 21, "Rh 4d": 17, "the rest": 12}, "states_at_the_fermi_level_per_eV_per_atom_of_its_element": {"Y 4d": 0.46, "Rh 4d": 0.73, "Ir 5d": 0.39, "P 3p": 0.23}}, "ground_state": {"method": "r²SCAN", "program": "our DFT code", "energy_above_hull_meV_per_atom": 44, "magnetic_order": "none"}, "notes_on_the_results": {"notes": ["Part of Y 4d lies far down, among the s bands, which pull its lower mark down to −9.8 eV, so that isn't given as a value.", "Within 1.5 eV of the Fermi level the density of states, per eV and atom and averaged over about 0.1 eV, is highest (0.65) at the lower end of that range. Within 1.5 eV of the Fermi level it is lowest (0.21) at +1.10 eV."]}, "run_times": {"this_property": ["Our DFT code, r²SCAN single point with density of states (10 atoms, 324 k-points, 1,792-point k-mesh for the density of states): 26 s on 16 vCPUs (AMD EPYC)."]}}